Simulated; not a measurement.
{"formula": "BaSrCuO3", "space_group": "C2/m", "property": "surface energy and band edges", "of": {"face": "(1 1 -2)", "termination": "O, with Ba2Sr2Cu2O4 at 1.45 Å beneath it as cut"}, "method": {"name": "r²SCAN on a slab, with HSE06 for the band edges that are marked so", "program": "dft"}, "notes": ["The cut isn't flat, but goes round some atoms.", "The cut breaks 11.5 Sr–O (2.53 to 2.65 Å), 5.7 Ba–O (2.77 to 2.81 Å) and 2.9 Cu–O (2.00 Å) bonds per nm², for the two new faces together.", "The slab is bare and stoichiometric. A learned potential (PET-OMat) chose its cut and starting positions, from which r²SCAN relaxed it, with its middle held.", "The remaining notes are on the crystal's structure and ground state.", "r²SCAN can choose the wrong magnetic order, or give one to a crystal that really has none."], "caution": "Some of these results are doubtful; see the notes after them.", "structure": {"cell": {"a": 13.33, "b": 4, "c": 7.347, "beta": 105.8}, "sites": [["Ba", "4i", 0.1452, 0, 0.0751], ["Sr", "4i", 0.1469, 0, 0.5707], ["Cu", "4i", 0.4992, 0, 0.7312], ["O", "4i", 0.0003, 0, 0.2686], ["O", "4i", 0.3474, 0, 0.6608], ["O", "4i", 0.3502, 0, 0.1903]], "relaxed_in": "r²SCAN", "starting_structure": "a calculated one from the Alexandria database", "slab": {"atoms": 72, "thickness_A": 16.2, "surface_cell": {"a": 6.96, "b": 10.38, "gamma": 105.3}}}, "values": {"surface_energy_J_per_m2": null, "ionisation_energy_eV": null, "electron_affinity_eV": null}, "ground_state": {"method": "r²SCAN", "program": "dft", "energy_above_hull_meV_per_atom": 7, "magnetic_order": "antiferromagnetic"}, "notes_on_the_results": {"notes": ["The slab, or the cell that it's set against, may not have kept the crystal's state of spins and orbitals, since the slab has under a quarter of that cell's gap. So its figures are unreliable, and none is given as a value.", "The remaining notes are on the crystal's structure and ground state.", "Without a U, the gap in r²SCAN of a compound with moments on an open d shell can be several times too narrow."], "on_the_method": {"known_error": "None applies, since it gives no value."}}, "run_times": {"this_property": ["The learned potential PET-OMat, first guess at the structure, which DFT may not use (24 atoms): 9 s on 4 vCPUs (Intel Xeon).", "The learned potential PET-OMat, screening and relaxations of candidate slabs, 4 runs: from 61 s (at most 96 atoms, 1 face) to 7.8 min (at most 96 atoms, 13 faces) on 16 vCPUs (AMD EPYC), summing to 13 min.", "r²SCAN relaxation in a fixed cell, 11 runs (spin-polarised, cell with vacuum): from 31 s (48 atoms, 6 k-points, 4 steps) to 6.4 min (72 atoms, 12 k-points, 9 steps) on 16 vCPUs (AMD EPYC), summing to 26 min.", "r²SCAN single point, 16 runs: from 12 s (24 atoms, 36 k-points, spin-polarised) to 3.8 min (72 atoms, 15 k-points, spin-polarised, cell with vacuum) on 16 vCPUs (AMD EPYC), summing to 16 min.", "r²SCAN single point with band energies, 5 runs (spin-polarised): from 9 s (24 atoms, 18 k-points, bands at 1 k-point) to 4.6 min (72 atoms, 15 k-points, bands at 17 k-points, cell with vacuum) on 16 vCPUs (AMD EPYC), summing to 12 min.", "HSE06 single point with band energies (24 atoms, 18 k-points, bands at 6 k-points, spin-polarised): 47 s on 16 vCPUs (AMD EPYC).", "HSE06 single point, 4 runs (48 atoms, cell with vacuum): from 2.0 min (4 k-points, spin-polarised) to 6.3 min (6 k-points, spin-polarised) on 16 vCPUs (AMD EPYC), summing to 14 min.", "Together these used 22 vCPU-hours.", "These runs were for 4 cuts of its faces together."]}}